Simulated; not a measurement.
{"subject": "Diffusion of one Pd adatom on Ir(110)", "series": ["Adatoms on Ir(110), in which the adatom changes", "Pd adatoms on metals' fcc (110) faces, in which the substrate's metal changes"], "substrate": "The cell has Ir₈₄ and one adatom, in 10.83 × 11.49 Å at 90°, and is 23.6 Å high. It was cut from the fcc crystal (a = 3.830 Å in PBEsol), with close-packed rows along x, and its lowest 36 atoms are held. The clean slab was relaxed in each semilocal method, also from one random shake, which found nothing lower by over 0.02 eV. No other reconstruction was tried, whatever the real face does.", "method": {"PBEsol": "Plane-wave PAW in the DFT code, with a cutoff of 420 eV (the middle of a smooth one), 3 × 3 k-points centred on Γ, Gaussian smearing of 0.15 eV extrapolated to zero, and a dipole correction. Sites and saddles were run without spin, unless a test of each found a lower magnetic state. Each site and saddle is converged to 0.03 eV/Å on DFT's own forces, and each saddle's DFT curvature along its path is negative or nearly zero, unless a doubt says otherwise. Forces had an SCF tolerance of 1e-6 eV an atom, which is looser than the default. Each energy had the default, and the program's search for lower electronic states. In a magnetic slab that search keeps the order of the slab's moments.", "r²SCAN+rVV10": "Converged in the same way at its own lattice constant (+0.1%), with a cutoff of 570 eV. Its points began at PBEsol's, and it had no search of its own for other sites or paths.", "RPBE": "Converged in the same way at its own lattice constant (+1.5%), with a cutoff of 420 eV. Its points began at PBEsol's, and it had no search of its own for other sites or paths.", "search": "The learned potential PET-MAD-S v1.6.0, corrected to this case's 26 PBEsol points, proposed the structures. From 9 unlike places it found 1 site and traced 2 paths between sites, and 2 exchanges with one surface atom, of which DFT followed the lowest if it came within about 0.6 eV of the hops. Every energy here is DFT's, but which sites a saddle joins, and the stability of each point in other directions, rest on that corrected potential.", "left_out": "The energies have no zero-point or thermal part, and no spin–orbit coupling. The cell is neutral, and the surface has no defects but those named."}, "known_errors": ["Against 87 measured barriers on flat faces, mostly of metals, r²SCAN+rVV10's median error is 26% (0.08 eV), more often too high than too low, which misses our mark of 20%. Between cases that share an adatom or a substrate and differ by over 0.1 eV, it has the right order in 169 of 186 pairs, with a mean error of 47% of the mean difference. The measurements have errors too, and those of different laboratories sometimes differ severalfold. On the 67 that all three have, the median errors are 25% in r²SCAN+rVV10, 26% in PBEsol and 19% in RPBE.", "Against 26 measured adsorption energies of metal atoms, nearly all on metals, r²SCAN+rVV10's median error is 26% (0.53 eV; always guessing the measured median gives 15%), and it binds too strongly in 21. That misses our mark of 10%.", "A harder search from other starts, begun on another potential, was made for 24 random cases of this sort. It changed none of 31 barriers by over 0.03 eV, and 2 more had a value in only one of the searches. Rearranged structures are only met by chance, and it met one over 0.1 eV below the usual search's lowest in 1 of those cases. In one its lowest site was 1.6 eV (20%) higher.", "In 15 random cases on flat metals, two more layers with a finer k-mesh and more vacuum changed barriers by a mean of 0.01 eV (2% of their mean size) and at most 0.03 eV, and adsorption energies by a mean of 0.04 eV (1% or less of their mean size) and at most 0.14 eV. In 1 case the larger cell gave no barrier. In one more the two cells' lowest sites were unlike structures, 2.8 eV apart.", "In 11 random cases on flat metals, a wider cell changed barriers by a mean of 0.01 eV (3% of their mean size) and at most 0.07 eV, and adsorption energies by a mean of 0.04 eV (1% of their mean size) and at most 0.11 eV. In one more the two cells' lowest sites were unlike structures, 1.1 eV apart."], "meanings": "An adsorption energy is from the clean slab and the free atom, and is negative where the atom binds. A barrier for hopping is the highest saddle on the lowest route that was found from the adatom's lowest site to a copy of it, less that site's energy. A structure counts as rearranged, and not as a site, if an atom of the slab has left its place, or if the adatom lies over 2 Å below where it would touch the slab from above (by covalent radii). In an exchange the adatom takes a surface atom's place, and that atom becomes the adatom. Its barrier also counts from the lowest site.", "doubts": ["Some of these results are doubtful; see the notes after them."], "energies_eV": {"barrier for hopping, in the easiest direction": {"PBEsol": 0.752, "r²SCAN+rVV10": 0.668, "RPBE": 0.576}, "barrier for hopping, in any other direction": {"PBEsol": 1.424, "r²SCAN+rVV10": 1.356, "RPBE": 1.073}, "barrier for exchange with a surface atom": {"PBEsol": 1.44, "r²SCAN+rVV10": 1.36, "RPBE": 1.269}, "adsorption energy": {"PBEsol": -4.883, "r²SCAN+rVV10": -4.849, "RPBE": -3.618}}, "agreement_between_methods": ["The barrier for hopping spans 0.176 eV among these 3 methods, or 26% of their mean size.", "The adsorption energy spans 1.265 eV among these 3 methods, or 28% of their mean size.", "Of the easiest hop and exchange, the easiest hop is lower in PBEsol, r²SCAN+rVV10 and RPBE.", "They agree on the sign of each energy that more than one of them gives."], "rates_per_second": {"about": "At 25, 100, 250 and 400 °C, for crossing one copy of that saddle from the site that its barrier counts from, by transition-state theory with no tunnelling or recrossing. Every method takes PBEsol's prefactors, which treat the adatom alone, on a held slab, as a quantum harmonic oscillator. The prefactors haven't been checked against measurements, and an error of 0.1 eV in a barrier changes a rate 49-fold at 25 °C and 5.6-fold at 400 °C.", "hopping, in the easiest direction": {"prefactor": "2.0e12, 2.0e12, 2.0e12, 2.0e12 (from vibrations of 2.1, 3.6 and 5.1 THz at the site, and 4.3 and 4.5 THz across the saddle)", "PBEsol": "3.8e-1, 1.4e2, 1.1e5, 4.6e6", "r²SCAN+rVV10": "1.0e1, 1.9e3, 7.2e5, 2.0e7", "RPBE": "3.6e2, 3.3e4, 5.6e6, 9.6e7", "fastest_over_slowest": "9.4e2, 2.4e2, 50, 21"}, "hopping, in any other direction": {"prefactor": "2.2e12, 2.2e12, 2.2e12, 2.2e12 (from vibrations of 2.1, 3.6 and 5.1 THz at the site, and 3.3 and 5.4 THz across the saddle)", "PBEsol": "1.9e-12, 1.3e-7, 4.2e-2, 4.8e1", "r²SCAN+rVV10": "2.6e-11, 1.1e-6, 1.9e-1, 1.5e2", "RPBE": "1.6e-6, 7.0e-3, 1.0e2, 2.0e4", "fastest_over_slowest": "8.6e5, 5.5e4, 2.4e3, 4.2e2"}, "exchange with a surface atom": {"prefactor": "2.0e12, 2.0e12, 2.0e12, 2.0e12 (assumed to be that for hopping in the easiest direction, so these rates may be tenfold off or more)", "PBEsol": "9.0e-13, 7.0e-8, 2.6e-2, 3.3e1", "r²SCAN+rVV10": "2.0e-11, 8.5e-7, 1.6e-1, 1.3e2", "RPBE": "7.0e-10, 1.4e-5, 1.2e0, 6.2e2", "fastest_over_slowest": "7.8e2, 2.0e2, 44, 19"}}, "routes_in_PBEsol": {"barrier for hopping, in the easiest direction": "The route runs along the close-packed rows. On the corrected potential the route has 1 move, of 2.7 Å, and advances by (-2.7, 0.0) Å.", "barrier for hopping, in any other direction": "The route runs across the close-packed rows. On the corrected potential the route has 1 move, of 3.8 Å, and advances by (0.0, 3.8) Å.", "barrier for exchange with a surface atom": "On the corrected potential the Ir atom that is pushed out ends 4.9 Å from where the adatom was, across the close-packed rows."}, "sites_and_saddles_in_PBEsol": {"lowest site": {"place": "a hollow of the trough", "nearest_neighbours_A": "1 Ir at 2.60, 4 Ir at 2.70", "height_over_the_clean_slab's_outermost_atom_A": 1.35, "most_displaced_atom_of_the_slab": "Ir, by 0.07 Å", "adatom's_Bader_charge_e": -0.04, "adatom's_Hirshfeld_moment_muB": 0.0, "change_in_the_work_function_eV": -0.1, "atoms_around_the_adatom_A": "Pd 0.00 0.00 0.00; Ir 0.00 0.00 -2.60; Ir -1.36 -1.91 -1.33; Ir -1.36 1.91 -1.33; Ir 1.36 -1.91 -1.33; Ir 1.36 1.91 -1.33; Ir -2.72 0.00 -2.54; Ir 2.72 0.00 -2.54"}, "saddle of the hop in the easiest direction": {"energy_over_the_lowest_site_eV": 0.752, "place": "a long bridge, in the trough", "nearest_neighbours_A": "2 Ir at 2.50", "height_over_the_clean_slab's_outermost_atom_A": 1.56, "most_displaced_atom_of_the_slab": "Ir, by 0.04 Å", "adatom's_Bader_charge_e": 0.03, "adatom's_Hirshfeld_moment_muB": 0.0, "change_in_the_work_function_eV": -0.19, "adatom's_rough_share_of_the_motion_along_the_path": 0.97, "atoms_around_the_adatom_A": "Pd 0.00 0.00 0.00; Ir 0.00 1.95 -1.56; Ir 0.00 -1.95 -1.56; Ir -1.36 0.00 -2.76; Ir 1.36 0.00 -2.76; Ir -2.72 1.92 -1.55; Ir -2.72 -1.92 -1.55; Ir 2.72 1.92 -1.55; Ir 2.72 -1.92 -1.55"}, "saddle of the hop in another direction": {"energy_over_the_lowest_site_eV": 1.424, "place": "a short bridge, on a row", "nearest_neighbours_A": "2 Ir at 2.47", "height_over_the_clean_slab's_outermost_atom_A": 2.04, "most_displaced_atom_of_the_slab": "Ir, by 0.11 Å", "adatom's_Bader_charge_e": -0.01, "adatom's_Hirshfeld_moment_muB": 0.0, "change_in_the_work_function_eV": -0.32, "adatom's_rough_share_of_the_motion_along_the_path": 1.0, "atoms_around_the_adatom_A": "Pd 0.00 0.00 0.00; Ir -1.45 0.02 -2.00; Ir 1.45 0.02 -2.00; Ir 0.00 -1.88 -3.22; Ir 0.00 1.91 -3.22; Ir -1.35 -3.81 -2.03; Ir 1.35 -3.81 -2.03; Ir -1.35 3.84 -2.03; Ir 1.35 3.84 -2.03; Ir -4.08 0.02 -2.04; Ir 4.08 0.02 -2.04"}, "saddle of the exchange": {"energy_over_the_lowest_site_eV": 1.44, "nearest_neighbours_A": "1 Ir at 2.54, 1 Ir at 2.59, 1 Ir at 2.69, 1 Ir at 2.79", "height_over_the_clean_slab's_outermost_atom_A": 0.71, "most_displaced_atom_of_the_slab": "Ir, by 1.99 Å, with its neighbours 1 Ir at 2.43, 1 Pd at 2.54, 1 Ir at 2.54, 1 Ir at 2.59 Å", "adatom's_Bader_charge_e": -0.02, "adatom's_Hirshfeld_moment_muB": 0.0, "change_in_the_work_function_eV": 0.03, "adatom's_rough_share_of_the_motion_along_the_path": 0.4, "atoms_around_the_adatom_A": "Pd 0.00 0.00 0.00; Ir -1.00 -2.32 0.28; Ir 1.22 1.13 -1.98; Ir -1.52 1.10 -1.92; Ir 2.59 -0.76 -0.70; Ir -0.15 2.97 -0.71; Ir -2.87 -0.88 -0.67; Ir -0.17 -0.80 -3.30; Ir 1.16 -2.67 -1.85; Ir -1.54 -2.75 -2.05; Ir 2.55 3.03 -0.70"}, "end of the exchange": {"nearest_neighbours_A": "1 Ir at 2.69, 1 Ir at 2.71, 1 Ir at 2.74, 1 Ir at 2.75, 3 Ir at 2.76, 1 Ir at 2.78", "height_over_the_clean_slab's_outermost_atom_A": 0.16, "most_displaced_atom_of_the_slab": "Ir, by 2.82 Å, with its neighbours 1 Ir at 2.48, 1 Ir at 2.53, 1 Ir at 2.54, 1 Ir at 2.69, 1 Pd at 2.76 Å", "place": "in the place of the atom that it pushed out", "adatom's_Bader_charge_e": 0.0, "adatom's_Hirshfeld_moment_muB": 0.0, "change_in_the_work_function_eV": -0.06, "atoms_around_the_adatom_A": "Pd 0.00 0.00 0.00; Ir 1.32 1.92 -1.35; Ir 1.35 -1.90 -1.38; Ir -1.41 1.92 -1.36; Ir 2.74 0.02 -0.17; Ir -1.39 -1.91 -1.42; Ir -0.04 0.01 -2.76; Ir -1.61 -1.96 1.10; Ir -2.78 -0.05 -0.10; Ir -0.02 -3.74 -0.12; Ir -0.04 3.83 -0.17; Ir 2.67 0.02 -2.77; Ir -2.74 0.02 -2.77"}}, "clean_surface": {"work_function_eV": {"PBEsol": 5.07, "r²SCAN+rVV10": 5.05, "RPBE": 4.83}, "top_layer's_d_band_centre_from_the_Fermi_level_eV": {"PBEsol": {"Ir": -2.09}}, "largest_Hirshfeld_moment_of_an_atom_muB": {"PBEsol": 0.0, "r²SCAN+rVV10": 0.41, "RPBE": 0.0}}, "free_atom": {"moment_muB": {"PBEsol": 0.0, "r²SCAN+rVV10": 0.0, "RPBE": 0.0}}, "notes_on_the_results": {"doubts": ["For the lowest site, saddle of the hop in the easiest direction, saddle of the hop in another direction, saddle of the exchange and clean slab, the program warned in r²SCAN+rVV10 that it couldn't confirm the electronic state as the lowest.", "The clean slab is magnetic in r²SCAN+rVV10 (up to 0.41 μB on an atom), but not in PBEsol and RPBE. That magnetism may be an error of the functional, which its values then carry."]}, "run_times": ["r²SCAN+rVV10 relaxation of a bulk metal in the DFT code (1 atoms): 12 s on 8 vCPUs (AMD EPYC).", "r²SCAN+rVV10 relaxation of a clean slab (84 atoms): 2,723 s on 16 vCPUs (AMD EPYC).", "PBEsol relaxation of a bulk metal in the DFT code (1 atoms): 8 s on 8 vCPUs (AMD EPYC).", "PBEsol relaxation of a clean slab, 2 runs (84 atoms): 101 to 340 s each on 16 vCPUs (AMD EPYC).", "search for sites and paths on the learned potential PET-MAD-S v1.6.0 (85 atoms): 113 s on 8 vCPUs (Intel Xeon).", "PBEsol single points that steer the search in the DFT code, 5 runs (85 atoms): 15 to 18 s each on one H100.", "search for sites and paths on the learned potential PET-MAD-S v1.6.0, corrected to the DFT points so far, 2 runs (85 atoms): 440 to 449 s each on 8 vCPUs (AMD EPYC).", "PBEsol points that settle a minimum, and its search for lower states, in the DFT code, 2 runs (85 atoms): 31 to 43 s each on one H100.", "PBEsol points that settle a saddle, and its search for lower states, in the DFT code, 4 runs (85 atoms): 45 to 57 s each on one H100.", "PBEsol single point of a clean slab, with the search for lower states, in the DFT code (84 atoms): 331 s on 16 vCPUs (AMD EPYC).", "PBEsol states of a free atom in the DFT code (1 atoms): 14 s on 8 vCPUs (AMD EPYC).", "PBEsol single points for the adatom's vibrations in the DFT code, 3 runs (85 atoms): 22 to 46 s each on one H100.", "r²SCAN+rVV10 single point of a clean slab, with the search for lower states, in the DFT code (84 atoms): 2,561 s on 16 vCPUs (AMD EPYC).", "r²SCAN+rVV10 states of a free atom in the DFT code (1 atoms): 141 s on 8 vCPUs (AMD EPYC).", "r²SCAN+rVV10 points that settle a minimum, and its search for lower states, in the DFT code (85 atoms): 82 s on one H100.", "r²SCAN+rVV10 points that settle a saddle, and its search for lower states, in the DFT code, 4 runs (85 atoms): 111 to 184 s each on one H100.", "RPBE relaxation of a bulk metal in the DFT code (1 atoms): 9 s on 8 vCPUs (AMD EPYC).", "RPBE relaxation of a clean slab, 2 runs (84 atoms): 121 to 388 s each on 16 vCPUs (AMD EPYC).", "RPBE single point of a clean slab, with the search for lower states, in the DFT code (84 atoms): 353 s on 16 vCPUs (AMD EPYC).", "RPBE states of a free atom in the DFT code (1 atoms): 18 s on 8 vCPUs (AMD EPYC).", "RPBE points that settle a minimum, and its search for lower states, in the DFT code (85 atoms): 36 s on one H100.", "RPBE points that settle a saddle, and its search for lower states, in the DFT code, 4 runs (85 atoms): 44 to 67 s each on one H100."]}